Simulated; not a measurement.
{"formula": "Lu3ScO6", "space_group": "R-3", "property": "point defect", "of": {"defect": "Zr on Lu's site"}, "method": {"name": "HSE06 supercell at one k-point, with the atoms held where r²SCAN left them after a search in PBEsol, and corrected for its size", "program": "VASP 6.6.1, with our DFT code for the band gap and the permittivities, and pydefect 0.10.1 for the correction"}, "notes": ["Charges from +1 to −3 were calculated, in a supercell of 80 atoms whose images lie 10.8 Å apart. There, at one mean-value k-point, away from Γ, VASP relaxed 22 defect structures with PBEsol, and then, with r²SCAN, the best at each charge that the defect held. A relaxation stops, often at its first step in the second functional, once it is predicted to gain under 4 meV more in the first or 8 meV in the second, and that gain is counted. One that runs out of steps may have up to 50 meV left. The size correction (after Kumagai and Oba) uses a static permittivity of 11.4 to 13.1 by axis.", "Where Zr has a partly filled d or f shell, its levels are less sure, since its structures and spins come from semilocal functionals, and a hybrid too can misplace such a shell.", "Only the nearest neighbours are listed, so longer bonds may be left out.", "The remaining notes are on the crystal's structure and ground state.", "The gap in r²SCAN is typically 20 to 30% too narrow, by our tests."], "caution": "Some of these results are doubtful; see the notes after them.", "values": {"host_band_gap_eV": 5.95, "stable_charges": null, "transition_levels": [{"charges": "+1/-1", "above_valence_band_eV": null, "below_conduction_band_eV": null}]}, "structure": {"cell": {"a": 9.266, "c": 10.786}, "sites": [["Lu", "18f", 0.0411, 0.2666, 0.2062], ["Sc", "3a", 0, 0, 0], ["Sc", "3b", 0, 0, 0.5], ["O", "18f", 0.0258, 0.2112, 0.4024], ["O", "18f", 0.0279, 0.1865, 0.8771]], "relaxed_in": "r²SCAN", "starting_structure": "a guess, made by putting other elements into another crystal's structure, and relaxing or resizing it with learned potentials"}, "ground_state": {"method": "r²SCAN", "program": "our DFT code", "energy_above_hull_meV_per_atom": 0, "magnetic_order": "none"}, "notes_on_the_results": {"notes": ["VASP then ran HSE06 on six of the defect's structures and on the perfect cell, with the atoms held. Those are the states that were stable in r²SCAN or might become so, with any other spin that lay lowest in PBEsol but that neither of the two could hold, and the hybrid hasn't tested any other charge. The valence-band top is the perfect cell's highest level, moved by r²SCAN's step from its k-point to the true top, and the gap of 6.0 eV is HSE06's by our DFT code.", "As the Fermi level rises through the gap, the defect's charge seems to go from +1 to −1. (+1/−1) isn't settled: at a charge of 0, the study in r²SCAN, with self-interaction taken out, traps its electron, and the hybrid binds it less than that study does, and by under 0.6 eV if at all, on a structure from that study. Whatever that state's energy, the charges +1 and −1 cross 5.49 eV above the valence-band top and 0.46 eV below the conduction-band bottom, so the donor level is at least that deep. The charge of −1 may not be stable at all, since the state at a charge of 0 may lie lower.", "Counting from the valence-band top, the study from r²SCAN's energies, in the same gap, has (+1/0) at 5.02 eV; (0/−1) unsettled at 5.72 eV; (−1/−2) at 5.85 eV. That study's energy at a charge of 0 isn't plain r²SCAN's, whose self-interaction tends to spread a carrier. The trapped electron's energy is taken from its orbital, as calculated in the same structure without that carrier.", "At a charge of +1, it has 6 O at 2.06 to 2.19 Å, where Lu had 6 O at 2.16 to 2.29 Å. At a charge of −1, it has 5 O at 2.04 to 2.23 Å, where Lu had 6 O at 2.16 to 2.29 Å (of which 1 O is now 2.57 Å away), and lies 0.3 Å off the site.", "With self-interaction taken out, the study in r²SCAN traps an electron 0.93 eV from the conduction-band bottom, at a charge of 0. Methods can differ by half an eV or more on such a carrier, even on one structure.", "These further numbers aren't settled. A state at a charge of 0 isn't counted, since a carrier is bound less than in r²SCAN with its self-interaction taken out. If it is counted, then by HSE06's own states, at +1, 0, −1, −2 and −3, the metastable (+1/0) lies 0.39 eV below the conduction-band bottom.", "HSE06 often makes so wide a gap too narrow, by a few tenths of an eV or, in the widest, by over 2 eV, so levels may lie further from one edge or both than is given, and one just inside the true gap may be missed."], "on_the_method": {"known_error": "Twenty donors' levels were 0.13 eV from measured ones on average, but the eight deeper than 0.1 eV were 0.3 off and the worst 1.2."}}, "run_times": {"this_property": ["Our DFT code, r²SCAN single point (20 atoms, 54 k-points): 12 s on 4 vCPUs (AMD EPYC).", "Our DFT code, HSE06 single point (20 atoms, 3×3×3 k-mesh): 44 s on 16 vCPUs (AMD EPYC).", "Our DFT code, r²SCAN single point with band energies (20 atoms, 81 k-points, bands at 4 k-points): 15 s on 4 vCPUs (AMD EPYC).", "Our DFT code, r²SCAN DFPT Γ-point phonons, permittivity and Born charges with their ground state (20 atoms, 54 k-points, further k-points of its own for the field's response): 61 s on 16 vCPUs (AMD EPYC).", "pydefect, finite-size charge corrections, 36 runs: 2 to 4 s each on 4 vCPUs, summing to 89 s.", "Its runs, timed or not, include those on the perfect crystal, and the semilocal search for the defect's structures."]}}